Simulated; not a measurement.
{"formula": "Ca2BiIrO6", "space_group": "P2_1/c", "property": "phonon spectrum", "method": {"name": "harmonic phonons by finite displacements in r²SCAN", "program": "Our DFT code for the forces and phonopy 4.13 for the interpolation, with our own scripts for the force constants and sums", "known_error": "In our tests of r²SCAN, 11 of 136 crystals with a measured structure had an imaginary mode, and in 7 crystals whose lowest mode was at 20i to 73i cm⁻¹, VASP's lay within 9 cm⁻¹ of it."}, "notes": ["The force constants are from frozen waves at 8 distinct wavevectors, on a superlattice that is at least 11 Å across.", "The electrons are smeared by 0.15 eV, which weakens any anomaly that comes from the Fermi surface.", "The zone's boundary is listed only where a wave doubles the cell.", "The k-points can move a metal's low modes far: in our tests a denser mesh raised one by half in one metal, and made a large imaginary one real in another.", "The spectrum is that of this magnetic state, and weak moments that the real metal lacks could hide an instability.", "The dispersion's lines are in the reciprocal axes of the conventional cell, and run from Γ up to the wave that doubles the primitive cell. A point with * is interpolated, which is least sure for the lowest branches, and can make a real mode imaginary.", "A negative frequency is an imaginary one.", "Wavevectors q are in the reciprocal axes of the conventional cell.", "The vibrations are calculated without spin–orbit coupling, which can shift them with such heavy atoms.", "The remaining notes are on the crystal's structure and ground state.", "Without a U, r²SCAN can turn an insulating oxide or halide with moments into a metal.", "The magnetic orders were compared without spin–orbit coupling, which is strong on Ir, and can change which is lowest.", "r²SCAN can give a metal moments that are too large, or that the real one lacks, and can choose the wrong order."], "caution": "Some of these results are doubtful; see the notes after them.", "values": {"has_imaginary_modes": true, "most_imaginary_frequency_cm-1": -215, "most_imaginary_at": "q = (0, 1/2, 1/2)", "highest_frequency_cm-1": 622, "optical_frequencies_at_gamma_cm-1": [54, 68, 69, 81, 92, 106, 109, 110, 119, 133, 134, 148, 151, 157, 165, 188, 189, 190, 191, 207, 225, 227, 235, 243, 243, 244, 258, 275, 276, 277, 287, 309, 328, 334, 338, 346, 359, 363, 380, 381, 398, 400, 402, 403, 414, 446, 449, 455, 465, 472, 481, 499, 508, 542, 558, 582, 622], "frequencies_at_zone_boundary_cm-1": {"q = (0, 1/2, 1/2)": [-215, -215, 48, 48, 78, 78, 83, 83, 92, 92, 107, 107, 128, 128, 137, 137, 160, 160, 173, 173, 175, 175, 196, 196, 212, 212, 221, 221, 244, 244, 248, 248, 268, 268, 308, 308, 312, 312, 346, 346, 374, 374, 380, 380, 395, 395, 402, 402, 424, 424, 462, 462, 521, 521, 534, 534, 552, 552, 602, 602], "q = (1/2, 0, 0)": [-116, 42, 42, 45, 60, 76, 87, 89, 100, 103, 108, 116, 118, 119, 128, 136, 165, 167, 182, 183, 185, 191, 192, 204, 205, 216, 228, 237, 237, 252, 255, 274, 278, 290, 302, 307, 319, 325, 326, 354, 356, 359, 375, 380, 401, 403, 404, 406, 427, 439, 478, 490, 517, 527, 528, 534, 539, 549, 604, 605], "q = (1/2, 1/2, 1/2)": [35, 35, 64, 64, 85, 85, 87, 87, 92, 92, 99, 99, 124, 124, 151, 151, 169, 169, 178, 178, 183, 183, 203, 203, 210, 210, 221, 221, 265, 265, 276, 276, 303, 303, 326, 326, 339, 339, 344, 344, 375, 375, 381, 381, 401, 401, 411, 411, 446, 446, 464, 464, 482, 482, 494, 494, 525, 525, 598, 598], "q = (0, 0, 1/2)": [38, 38, 44, 44, 57, 57, 83, 83, 101, 101, 121, 121, 136, 136, 146, 146, 162, 162, 173, 173, 197, 197, 207, 207, 225, 225, 237, 237, 250, 250, 259, 259, 281, 281, 325, 325, 332, 332, 350, 350, 373, 373, 394, 394, 404, 404, 406, 406, 415, 415, 464, 464, 470, 470, 524, 524, 560, 560, 604, 604], "q = (1/2, 0, 1/2)": [44, 44, 62, 62, 68, 68, 85, 85, 100, 100, 114, 114, 123, 123, 153, 153, 158, 158, 182, 182, 197, 197, 208, 208, 217, 217, 230, 230, 242, 242, 267, 267, 286, 286, 315, 315, 332, 332, 354, 354, 361, 361, 377, 377, 399, 399, 407, 407, 448, 448, 454, 454, 492, 492, 536, 536, 553, 553, 604, 604], "q = (0, 1/2, 0)": [44, 44, 62, 62, 72, 72, 86, 86, 98, 98, 113, 113, 124, 124, 129, 129, 159, 159, 175, 175, 186, 186, 205, 205, 219, 219, 232, 232, 241, 241, 254, 254, 297, 297, 303, 303, 327, 327, 342, 342, 363, 363, 375, 375, 402, 402, 414, 414, 423, 423, 457, 457, 476, 476, 531, 531, 561, 561, 602, 602], "q = (1/2, 1/2, 0)": [51, 51, 58, 58, 77, 77, 82, 82, 90, 90, 101, 101, 108, 108, 144, 144, 167, 167, 173, 173, 178, 178, 198, 198, 207, 207, 236, 236, 258, 258, 276, 276, 298, 298, 310, 310, 335, 335, 346, 346, 359, 359, 385, 385, 397, 397, 418, 418, 428, 428, 463, 463, 473, 473, 515, 515, 546, 546, 594, 594]}, "dispersion_cm-1": {"(ζ, 0, 0)": {"ζ = 0": [0, 0, 0, 54, 68, 69, 81, 92, 106, 109, 110, 119, 133, 134, 148, 151, 157, 165, 188, 189, 190, 191, 207, 225, 227, 235, 243, 243, 244, 258, 275, 276, 277, 287, 309, 328, 334, 338, 346, 359, 363, 380, 381, 398, 400, 402, 403, 414, 446, 449, 455, 465, 472, 481, 499, 508, 542, 558, 582, 622], "ζ = 1/4*": [-53, 45, 46, 62, 72, 72, 78, 82, 96, 101, 103, 117, 131, 132, 134, 139, 167, 175, 186, 188, 197, 199, 199, 216, 220, 222, 227, 229, 245, 258, 260, 274, 278, 280, 311, 324, 325, 327, 351, 358, 360, 361, 379, 384, 397, 399, 411, 418, 419, 453, 466, 477, 481, 482, 524, 530, 546, 561, 592, 614], "ζ = 1/2": [-116, 42, 42, 45, 60, 76, 87, 89, 100, 103, 108, 116, 118, 119, 128, 136, 165, 167, 182, 183, 185, 191, 192, 204, 205, 216, 228, 237, 237, 252, 255, 274, 278, 290, 302, 307, 319, 325, 326, 354, 356, 359, 375, 380, 401, 403, 404, 406, 427, 439, 478, 490, 517, 527, 528, 534, 539, 549, 604, 605]}, "(0, ζ, 0)": {"ζ = 0": [0, 0, 0, 54, 68, 69, 81, 92, 106, 109, 110, 119, 133, 134, 148, 151, 157, 165, 188, 189, 190, 191, 207, 225, 227, 235, 243, 243, 244, 258, 275, 276, 277, 287, 309, 328, 334, 338, 346, 359, 363, 380, 381, 398, 400, 402, 403, 414, 446, 449, 455, 465, 472, 481, 499, 508, 542, 558, 582, 622], "ζ = 1/4*": [26, 39, 57, 59, 72, 72, 80, 85, 96, 102, 112, 120, 126, 127, 135, 144, 164, 170, 180, 183, 190, 193, 204, 209, 221, 227, 227, 239, 242, 252, 259, 277, 293, 296, 312, 317, 330, 330, 346, 354, 364, 367, 377, 384, 389, 405, 406, 415, 422, 436, 454, 461, 469, 487, 523, 524, 540, 569, 587, 616], "ζ = 1/2": [44, 44, 62, 62, 72, 72, 86, 86, 98, 98, 113, 113, 124, 124, 129, 129, 159, 159, 175, 175, 186, 186, 205, 205, 219, 219, 232, 232, 241, 241, 254, 254, 297, 297, 303, 303, 327, 327, 342, 342, 363, 363, 375, 375, 402, 402, 414, 414, 423, 423, 457, 457, 476, 476, 531, 531, 561, 561, 602, 602]}, "(0, 0, ζ)": {"ζ = 0": [0, 0, 0, 54, 68, 69, 81, 92, 106, 109, 110, 119, 133, 134, 148, 151, 157, 165, 188, 189, 190, 191, 207, 225, 227, 235, 243, 243, 244, 258, 275, 276, 277, 287, 309, 328, 334, 338, 346, 359, 363, 380, 381, 398, 400, 402, 403, 414, 446, 449, 455, 465, 472, 481, 499, 508, 542, 558, 582, 622], "ζ = 1/4*": [22, 26, 31, 50, 59, 67, 83, 85, 98, 107, 114, 128, 133, 136, 147, 152, 159, 160, 181, 183, 192, 192, 204, 220, 232, 234, 237, 238, 250, 253, 259, 264, 282, 284, 321, 328, 332, 333, 345, 362, 367, 375, 386, 398, 400, 402, 404, 411, 422, 434, 456, 459, 471, 487, 509, 521, 548, 566, 586, 618], "ζ = 1/2": [38, 38, 44, 44, 57, 57, 83, 83, 101, 101, 121, 121, 136, 136, 146, 146, 162, 162, 173, 173, 197, 197, 207, 207, 225, 225, 237, 237, 250, 250, 259, 259, 281, 281, 325, 325, 332, 332, 350, 350, 373, 373, 394, 394, 404, 404, 406, 406, 415, 415, 464, 464, 470, 470, 524, 524, 560, 560, 604, 604]}}, "density_of_states": {"bin_width_cm-1": 40, "percent_of_modes": [1, 7, 11, 7, 10, 9, 7, 6, 7, 8, 8, 4, 4, 5, 2, 2], "percent_imaginary": 1.4}, "mean_frequency_cm-1": null, "zero_point_energy_meV_per_atom": null, "vibrational_entropy_J_per_K_mol_atoms": null, "isochoric_heat_capacity_J_per_K_mol_atoms": null}, "structure": {"cell": {"a": 5.566, "b": 5.902, "c": 9.721, "beta": 124.22}, "sites": [["Ca", "4e", 0.2705, 0.0628, 0.7479], ["Bi", "2a", 0, 0, 0], ["Ir", "2d", 0.5, 0, 0.5], ["O", "4e", 0.1507, 0.0585, 0.276], ["O", "4e", 0.2714, 0.6793, 0.0586], ["O", "4e", 0.4042, 0.218, 0.0753]], "relaxed_in": "r²SCAN", "starting_structure": "a calculated one from the Alexandria database"}, "ground_state": {"method": "r²SCAN", "program": "our DFT code", "energy_above_hull_meV_per_atom": 75, "magnetic_order": "antiferromagnetic"}, "notes_on_the_results": {"notes": ["The imaginary modes weren't calculated again with more k-points, although too few can make one where the bands are steep.", "There are imaginary modes at 2 of the 8 wavevectors that were calculated. The lowest calculated mode is 215i cm⁻¹ at q = (0, 1/2, 1/2). It has 82% of its kinetic energy on O and 12% on Bi. O moves furthest. So in r²SCAN the crystal would distort at 0 K, but that functional can invent such a mode in a magnetic metal. In our test it gave a stable ferromagnet (hcp Co) a mode of about 250i cm⁻¹ in two codes, where PBEsol has a real one at 266 cm⁻¹.", "The sums over the modes don't count as values, since they need every mode to be real. With every imaginary mode, which is 1.4% of all, taken as a real one of the same size, the sums over the zone give a mean frequency of 277 cm⁻¹, a zero-point energy of 51.6 meV per atom, and at 298 K an entropy of 25.1 and a heat capacity of 20.9 J/(K·mol of atoms). The lowest gap in the spectrum runs from 570 to 582 cm⁻¹.", "It's calculated as a metal, without LO–TO splitting, so if the real crystal has a gap, the top of each band of modes may be too low.", "The forces are those of its calculated antiferromagnetic order at 0 K."]}, "run_times": {"this_property": ["Our DFT code, r²SCAN single point, 145 runs (spin-polarised): from 35 s (20 atoms, 192 k-points) to 3.2 min (40 atoms, 96 k-points) on 16 vCPUs, summing to 4.9 h.", "phonopy, phonon spectrum and thermal properties from given force constants (20 atoms): 3 s on 4 vCPUs (Intel Xeon).", "phonopy, phonon density of states from given force constants (20 atoms): 2 s on 4 vCPUs (Intel Xeon).", "phonopy, phonon dispersion from given force constants (20 atoms): 3 s on 4 vCPUs (Intel Xeon).", "Together these used 79 vCPU-hours."]}}